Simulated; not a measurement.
{"formula": "Sc3AuZn2", "space_group": "P4/mmm", "property": "optical response and colour of a metal", "method": {"name": "r²SCAN", "program": "dft", "known_error": "In our tests on 21 metals, its reflectance near 633 nm missed the measured one by 4 percentage points in the median, but by 19 to 28 in copper, TiN and AuAl₂, and in an earlier test by 38 in VN."}, "notes": ["The spectrum is that of independent particles, without local fields or spin–orbit coupling. The free electrons' damping isn't calculated, but taken as 0.1 eV. The transitions between bands are smeared by 0.1 eV, and their lifetimes, which would smooth peaks and dips, are left out.", "A reflectance is a flat surface's at normal incidence, and the colour is that of its mirror reflection in daylight. They and ε are means over polarisations. The film is free-standing and has that mean ε, and the sunlight is AM1.5G. The sphere is far smaller than the wavelength, and a value for a range is a mean over photon energy.", "The lowest plasmon is taken as the first energy at which ε₁ rises through zero with an ε₂ under 2, or under 5 if that zero is sharp. The strongest peak of energy loss can lie far higher. Over 8 eV ε₁ often grazes zero, so the plasmon can be many eV wide, and another zero could have counted. Its energy hasn't been tested against measurement."], "structure": {"cell": {"a": 3.353, "c": 10.008}, "sites": [["Sc", "1a", 0, 0, 0], ["Sc", "2g", 0, 0, 0.3304], ["Au", "1d", 0.5, 0.5, 0.5], ["Zn", "2h", 0.5, 0.5, 0.1607]], "relaxed_in": "r²SCAN", "starting_structure": "a calculated one from the Alexandria database"}, "values": {"unscreened_plasma_energy_of_free_electrons_eV": 4.18, "least_unscreened_plasma_energy_over_polarisations_eV": 3.8, "polarisation_of_plasmon_and_onset": "across c", "lowest_plasmon_eV": 12.81, "interband_onset_eV": null, "reflectance_percent": {"450 nm": 40, "550 nm": 46, "633 nm": 48, "650 nm": 48}, "permittivity_at_633_nm": {"ε1": -0.1, "ε2": 14}, "interband_ε2": {"0.5 eV": 45, "0.75 eV": 32, "1 eV": 19, "1.25 eV": 15, "1.5 eV": 16, "2 eV": 14, "3 eV": 10, "5 eV": 7.7}, "plasmonic_quality_−ε1/ε2_at_633_nm": 0.01, "colour_CIELAB": {"L*": 73, "a*": 1, "b*": 6, "C*": 6}, "sunlight_absorbed_by_an_opaque_piece_percent": 47, "daylight_through_a_10_nm_film_percent": 35, "width_of_hyperbolic_range_eV": 0.0, "absorption_of_a_small_sphere_in_water_um2_per_um3": {"400 to 700 nm": 20, "700 to 1350 nm": 8.2}, "mean_interband_ε2_from_800_to_2500_nm": 23}, "ground_state": {"method": "r²SCAN", "program": "dft", "energy_above_hull_meV_per_atom": 4, "magnetic_order": "none"}, "notes_on_the_results": {"notes": ["The free electrons' plasma energy is 4.18 eV (4.4 across c and 3.8 along c). The plasmon is given for light polarised across c, where the crystal conducts best. That polarisation's ε₁ first rises through zero at 1.91 eV, but with an ε₂ of 14 that is too damped to count as a plasmon. The lowest zero that is sharp, or has little loss, is the plasmon at 12.81 eV.", "Up to 8 eV, the mean ε₂ of the transitions between bands has a local peak of 12 at 6.0 eV. For light polarised across c, the ε₂ of the transitions between bands is already over 1 at 0.3 eV, the lowest energy that is looked at, so no onset is given. A clear window, in which it stays under 1 just above the plasmon, is looked for only where the plasmon lies under 5 eV.", "At 633 nm, by axis, ε is 0.18 + 14i across c and −0.65 + 14i along c.", "The absorption of a small sphere of it in water has no strong, clear peak between 0.5 and 5 eV, but rises to 51 μm² per μm³ by 5 eV. The sphere's plasmon needs ε₁ near −3.5 and a small ε₂.", "From 1.92 eV to 2.02 eV, ε₁ is negative for one polarisation and positive for another, and that is the widest of several such stretches. But to count as hyperbolic it has to be larger in size than ε₂ in both, and no such range is 0.05 eV wide. Within that stretch it comes nearest at 1.96 eV, where ε is 0.19 + 14i across c and −0.65 + 14i along c."]}, "run_times": {"this_property": ["r²SCAN single point with independent-particle optics (6 atoms, 486 k-points, 89 bands, k·p interpolation between the k-points): 73 s on 4 vCPUs (Intel Xeon)."]}}